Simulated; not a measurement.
{"formula": "Y2O2S", "space_group": "P-3m1", "property": "point defect", "of": {"defect": "N on S's site"}, "method": {"name": "r²SCAN supercell at one k-point, searched from several starting structures in PBEsol, relaxed in VASP, given its energies by single points in our DFT code, corrected for its size, and set against HSE06's band edges", "program": "VASP 6.6.1 for the supercells' structures, with our DFT code for their energies, our DFT code for the band edges and the permittivity, and pydefect 0.10.1 for the correction", "known_error": "Twenty-four acceptors' levels were 0.26 eV from measured ones on average, and mostly too deep; formation energies were 0.5 eV off for Schottky and Frenkel pairs, nearly all in halides, and a like calculation of neutral oxygen vacancies was 0.8 eV off. All those tests but the oxygen vacancies' had VASP's energies for the supercells, and not our DFT code's. The cells weren't relaxed again in our DFT code, which would usually change the energies only slightly. A capture's relaxation and emission peak are more sensitive to that."}, "notes": ["Charges from +1 to −1 were calculated, in a supercell of 60 atoms whose images lie 10.1 Å apart. There, at one mean-value k-point, away from Γ, VASP relaxed eleven defect structures with PBEsol, and then, with r²SCAN, the best at each charge that the defect held. A relaxation stops, often at its first step in the second functional, once it is predicted to gain under 4 meV more in the first or 8 meV in the second, and that gain is counted. One that runs out of steps may have up to 50 meV left. The size correction (after Kumagai and Oba) uses a static permittivity of 13.1 to 13.6 by axis.", "N₂ and O₂ are taken as no richer than at 1000 K and 1 bar, and all else is at 0 K.", "Each charge's spin was chosen at a k-point that splits degenerate levels, and in PBEsol unless another came close there, so a higher one may be the true one. Only the nearest neighbours are listed, so longer bonds may be left out. HSE06 often makes so wide a gap too narrow, by a few tenths of an eV or, in the widest, by over 2 eV, so levels may lie further from one edge or both than is given, and one just inside the true gap may be missed. The edges' error also passes into the formation energies of charged states, and of those with a shallow or localised carrier.", "The remaining notes are on the crystal's structure and ground state.", "The gap in r²SCAN is typically 20 to 30% too narrow, by our tests."], "values": {"host_band_gap_eV": 4.14, "stable_charges": null, "transition_levels": [{"charges": "+1/0", "above_valence_band_eV": null, "below_conduction_band_eV": null}, {"charges": "0/-1", "above_valence_band_eV": null, "below_conduction_band_eV": null}], "formation_energy_with_fermi_level_at_valence_band_top_eV": {"+1": null, "0": 2.69, "-1": 4.18}, "formation_energy_with_fermi_level_in_mid_gap_eV": 2.11, "growth_for_these_energies": {"favours_the_defect": "most", "chemical_potentials_from_elements_at_0_K_eV": {"N": -1.03, "S": -2.75}, "in_equilibrium_with": ["N₂ gas at 1000 K and 1 bar", "solid Y₂O₃ from the Materials Project", "solid YN from the Materials Project"]}, "unpaired_electrons": {"+1": null, "0": 1, "-1": 0}, "capture_of_a_carrier": {"charge_before": 0, "captures": "electron", "zero_phonon_line_eV": 2.65, "relaxation_energy_eV": 0.89, "mean_phonon_energy_meV": 36, "huang_rhys_factor": 25.0, "classical_barrier_to_nonradiative_capture_eV": 0.86, "emission_peak_if_radiative_eV": 1.76, "emission_width_at_300_K_eV": 0.54}}, "structure": {"cell": {"a": 3.792, "c": 6.6}, "sites": [["Y", "2d", "1/3", "2/3", 0.2831], ["O", "2d", "1/3", "2/3", 0.6292], ["S", "1a", 0, 0, 0]], "relaxed_in": "r²SCAN", "starting_structure": "a calculated one from the Materials Project"}, "ground_state": {"method": "r²SCAN", "program": "our DFT code", "energy_above_hull_meV_per_atom": 0, "magnetic_order": "none"}, "notes_on_the_results": {"notes": ["Aligned by the mean electrostatic potential, HSE06's valence-band top lies 0.45 eV below r²SCAN's, and its conduction-band bottom 0.27 eV above r²SCAN's, whose gap is 3.42 eV with the supercell's settings. Unless it is said below, a deep level stays put while those edges move, so its depth changes by that edge's shift.", "The formation energies and levels are from single points in our DFT code with r²SCAN, at the same k-point, on the structures that VASP relaxed: the perfect cell's and the defect's at charges of +1, 0 and −1. The elements' energies are our DFT code's too, as the chemical potentials are. The structures, the spins, the orbitals that decide which states count and the relaxation that follows a capture are VASP's. So are r²SCAN's own gap and band edges above.", "At a charge of −1, it has 6 Y at 2.39 to 3.05 Å and 3 O at 3.05 Å, where S had 6 Y at 2.88 Å and 6 O at 3.28 Å (of which 3 O are now 3.52 Å away), and lies 0.4 Å off the site. At a charge of 0, with one unpaired electron and 82% of the atoms' spin on one N, it has 6 Y at 2.76 to 2.83 Å and 6 O at 3.21 to 3.29 Å, where S had 6 Y at 2.88 Å and 6 O at 3.28 Å. At a charge of +1, with two unpaired electrons and 86% of the atoms' spin on one N, it has 6 Y at 2.91 to 2.93 Å and 6 O at 3.25 Å, where S had 6 Y at 2.88 Å and 6 O at 3.28 Å.", "At a charge of 0 the defect can capture an electron from the conduction-band bottom, which frees 2.65 eV. The atoms then move, by 3.5 amu^½ Å in mass-weighted distance, and give 0.89 eV to phonons, so the emission peaks at 1.76 eV. Of that relaxation, 0.32 eV is the correction for the cell's size, mostly for the ions' polarisation beyond it. The motion and its forces are only those within the cell. By the forces that set off that motion, the phonons' mean energy is 36 meV, and so the Huang–Rhys factor is 25. That makes the band 0.42 eV wide at half its height in the cold, and 0.54 eV at 300 K. The two states' parabolas cross 0.86 eV up, which is the classical barrier to capture without light. Any error in HSE06's gap passes into these energies. Stiff modes rule the phonons' mean energy, so the Huang–Rhys factor is a lower bound. In our tests in GaN, this method's emission peaks were 0.15 to 0.9 eV too low.", "With two or more holes, this defect may have a lower structure than the search found, since the atoms around it can then bond or move in more ways than were tried. So the values that this is likeliest to change aren't given, and the others are for the structures that were found."]}, "run_times": {"this_property": ["Our DFT code, r²SCAN single point, 5 runs: from 5 s (5 atoms, 144 k-points) to 65 s (60 atoms, 1 k-point, spin-polarised) on 4 vCPUs (Intel Xeon), summing to 2.9 min.", "Our DFT code, HSE06 single point with band energies (5 atoms, 75 k-points, bands at 3 k-points): 10 s on 16 vCPUs (AMD EPYC).", "Our DFT code, r²SCAN single point with band energies (5 atoms, 288 k-points, bands at 4 k-points): 6 s on 4 vCPUs (AMD EPYC).", "Our DFT code, r²SCAN DFPT Γ-point phonons, permittivity and Born charges with their ground state (5 atoms, 144 k-points, further k-points of its own for the field's response): 19 s on 4 vCPUs (AMD EPYC).", "pydefect, finite-size charge corrections, 11 runs: 2 to 3 s each on 4 vCPUs (Intel Xeon), summing to 28 s.", "Its runs, timed or not, include those on the perfect crystal, and any on an element, but not those behind its hull of competing phases."]}}